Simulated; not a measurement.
{"formula": "SrZn5", "space_group": "P6/mmm", "property": "surface energy and work function", "of": {"face": "(1 0 -1 0)", "termination": "half a plane of SrZn, with Zn at 1.58 Å beneath it as cut"}, "method": {"name": "r²SCAN on a slab", "program": "dft", "known_error": "In our r²SCAN tests, work functions were 0.2 eV too low on average and up to 0.7 (37 faces of 16 crystals), and five elements' mean surface energies within 21% of measurement; compounds' are untested."}, "notes": ["The surface stress is rough: in our test on one face of a metal, it went from 0.8 to 1.9 N/m with the mesh and the thickness.", "The cut leaves half of one plane on each side, and a face that ends in a whole plane can have very different values.", "The cut breaks 39.1 Sr–Zn (3.16 to 3.45 Å) and 21.7 Zn–Zn (2.63 to 3.16 Å) bonds per nm², for the two new faces together.", "The slab is bare and stoichiometric. A learned potential (PET-OMat) chose its cut and starting positions, from which r²SCAN relaxed it. A reconstruction may have been missed, and no other thickness was tried.", "The remaining notes are on the crystal's structure and ground state.", "A real form can lie above another if it is made at high pressure or temperature. DFT can also misrank two forms, as r²SCAN puts rutile above anatase, and hcp Co above bcc."], "values": {"surface_energy_J_per_m2": 1.0, "work_function_eV": 2.57, "tensile_surface_stress_averaged_over_directions_N_per_m": 1.0, "outer_atoms_move_out_from_slab_middle_A": {"Sr": -0.07, "Zn": -0.27}}, "structure": {"cell": {"a": 5.476, "c": 4.2}, "sites": [["Sr", "1a", 0, 0, 0], ["Zn", "2c", "1/3", "2/3", 0], ["Zn", "3g", 0.5, 0, 0.5]], "relaxed_in": "r²SCAN", "starting_structure": "a calculated one from the Materials Project", "slab": {"atoms": 36, "thickness_A": 14.2, "surface_cell": {"a": 6.9, "b": 6.9, "gamma": 75.0}}}, "ground_state": {"method": "r²SCAN", "program": "dft", "energy_above_hull_meV_per_atom": 27, "magnetic_order": "none"}, "notes_on_the_results": {"notes": ["Another cut of this face gives 0.91 J/m², as the mean of its two sides.", "The remaining notes are on the crystal's structure and ground state.", "The crystal lies 27 meV per atom above another structure of this formula, a measured one (COD 2310336) in space group Pnma."]}, "run_times": {"this_property": ["The learned potential PET-OMat, first guess at the structure, which DFT may not use (6 atoms): 9 s on 4 vCPUs (AMD EPYC).", "The learned potential PET-OMat, screening and relaxations of candidate slabs, 3 runs (at most 112 atoms): from 36 s (1 face) to 3.0 min (12 faces) on 16 vCPUs, summing to 4.5 min.", "r²SCAN relaxation in a fixed cell, 6 runs (cell with vacuum): from 15 s (24 atoms, 49 k-points, 4 steps) to 3.4 min (60 atoms, 24 k-points, 8 steps) on 16 vCPUs (AMD EPYC), summing to 9.0 min.", "r²SCAN single point, 8 runs: from 18 s (24 atoms, 100 k-points, cell with vacuum) to 3.4 min (60 atoms, 48 k-points, cell with vacuum) on 16 vCPUs (AMD EPYC), summing to 10 min.", "r²SCAN single point, 3 runs (6 atoms): from 18 s (1,600 k-points) to 41 s (1,820 k-points) on 4 vCPUs (AMD EPYC), summing to 96 s.", "Together these used 6.5 vCPU-hours.", "These runs were for 6 cuts of its faces together."]}}